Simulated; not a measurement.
{"fragment": "Al(CH3)2F", "formula": "AlC2H6F", "face": "Mo(110)", "about": "Part of a network of reactions for the thermal atomic layer deposition of Mo on itself. The slab was cut from the crystal at rev-vdW-DF2's lattice (a = 3.149 Å), and is 6.7 Å thick, with its lowest 50% of atoms held. In rev-vdW-DF2's tests of this slab with Cl, CO and an adatom, a finer k-mesh than the energies' moved an energy of adsorption by up to 0.03 eV (1.5%), a wider cell (where the site was the same) by 0.02 eV (0.8%), and more held layers by 0.02 eV (0.9%), where the percentages are of those energies' mean size. ", "method": "Plane-wave PAW DFT. rev-vdW-DF2 made the structures and vibrations, from starts that learned potentials proposed, and r²SCAN+rVV10, optB88-vdW and RPBE are single points on those structures. optB88-vdW is close kin to rev-vdW-DF2, so their agreement shows little, and RPBE has no dispersion, so it binds large fragments too weakly. A star marks what is adsorbed. Each fragment is alone in its cell on a clean face, where a film that grows is crowded and rough. Energies are electronic, with no zero-point energy unless they say so. The slab is Mo64, with its lowest 32 atoms held, in a cell of 1.12 nm² by 25 Å, with a dipole correction. Its k-mesh is 2×2 shifted for structures and 3×3 for energies, which are extrapolated from a Gaussian smearing of 0.2 eV. Each energy had a search for lower electronic states. rev-vdW-DF2's also tested for a magnet, and the other methods have spin only where it found one. Free molecules and solids were relaxed in rev-vdW-DF2 too, in cells and meshes of their own, and each method has one cutoff for them and the slab. Atoms count as bonded within 1.22 times the sum of their covalent radii plus 0.1 Å, and hollows of different stacking aren't told apart. Wavenumbers are with the slab held still, so by the reduced mass the stretch of a bond to one of its atoms is too low, by up to about half where that atom is much the lighter.", "search": "The learned potential PET-MAD relaxed 112 starts, which were made by docking it at random sites. It then tried 64 changes to the lowest. Another learned potential relaxed 144 more starts. DFT relaxed 6 of the proposed structures. Its state came from none of those searches' starts, but from a second search or a saddle's descent.", "known_errors": ["Against 9 binding energies of H, O and small molecules on Ru, Rh and Ir, derived from measurements, the mean absolute error was 0.33 eV (29% of the mean size) in rev-vdW-DF2, 0.49 (43%) in r²SCAN+rVV10, 0.33 (29%) in optB88-vdW and 0.29 (25%) in RPBE. In rev-vdW-DF2, all of them were too strong. RPBE's error is mostly that of NH₃ and two alkanes, which it binds too weakly or not at all. In rev-vdW-DF2, 7 differences between them of over 0.2 eV (0.61 on average) were 25% off, and 100% had the right sign. So rev-vdW-DF2 missed our pass mark (0.2 eV and 25%, with differences under 50% off and 85% right in sign). Trends between faces are barely tested. No measured case had a halogen, a precursor or a large ligand, or was on Mo or a compound.", "In all 26 whole reactions that were checked against tabulated enthalpies (of metal halides, carbonyls and RuO₄), all four methods put the way from the gaseous precursor to the film too far uphill, by a mean 1.6 to 1.9 eV a molecule (47% to 57% of the mean size). Their spread doesn't show this error, and how it's shared among the steps is unknown.", "A random 75 early fragments were searched again, about three times as hard and from another seed. In rev-vdW-DF2 that found a state over 0.1 eV lower (3% of a mean formation energy) in 6 of them, by at most 0.8 eV. The larger ones among them had had about 50 to 65 starts on PET-MAD, where later ones have 112."], "first_starts_that_became_something_else_on_PET-MAD": {"Al(CH3)F* + CH3*": 10}, "adsorption_energy_eV": {"reaction": "Al(CH3)2F(g) → Al(CH3)2F*", "rev-vdW-DF2": -1.75, "r²SCAN+rVV10": -2.06, "optB88-vdW": -1.75, "RPBE": -0.82, "range": "1.24 eV, 78% of their mean size (0.31 eV without RPBE)", "signs": "agree"}, "formation_energy_eV": {"reaction": "Al(solid) + 2 CH4(g) + HF(g) → Al(CH3)2F* + 1.5 H2(g)", "rev-vdW-DF2": -1.84, "r²SCAN+rVV10": -2.05, "optB88-vdW": -2.09, "RPBE": -0.78, "range": "1.31 eV, 78% of their mean size (0.25 eV without RPBE)", "signs": "agree"}, "desorption": {"about": "Whole, by detailed balance with an ideal gas, assuming that every collision sticks with no barrier, on 15 sites a nm². It may react sooner. The adsorbate's atoms vibrate harmonically on a rigid slab, with imaginary modes and those under 50 cm⁻¹ raised to that, which understates the entropy of what is loosely bound.", "°C": [200, 300, 400], "rev-vdW-DF2_zero_point_change_on_adsorbing_eV": -0.01, "free_energy_of_adsorption_at_10_Pa_eV": {"rev-vdW-DF2": [-0.39, -0.11, 0.16], "r²SCAN+rVV10": [-0.7, -0.42, -0.15], "optB88-vdW": [-0.4, -0.12, 0.15], "RPBE": [0.53, 0.81, 1.09]}, "log10_rate_constant_per_s": {"rev-vdW-DF2": [-0.2, 2.9, 5.1], "r²SCAN+rVV10": [-3.5, 0.2, 2.8], "optB88-vdW": [-0.3, 2.9, 5.0], "RPBE": [9.7, 11.1, 12.0], "range": [13.2, 10.9, 9.2], "range_without_RPBE": [3.3, 2.7, 2.3]}}, "in_rev-vdW-DF2": {"bonded": "Al to 3 Mo; C to 1 Mo; F to 1 Mo", "bonds_to_the_slab_Å": {"Al1–Mo(s)": [2.78, 2.79, 2.92], "C6–Mo(s)": [2.5], "F10–Mo(s)": [2.2]}, "own_bonds_Å": {"Al1–C2": 1.96, "Al1–C6": 2.06, "Al1–F10": 1.8}, "bader_charge_e": -0.25, "bader_charges_e": {"Al1": 2.02, "C2": -0.7, "C6": -0.74, "F10": -0.86}, "work_function_eV": {"clean": 4.84, "with_it": 4.67}, "d_band_centre_of_the_bonded_atoms_when_clean_eV": -0.21, "largest_move_of_a_slab_atom_Å": 0.16, "wavenumbers_cm-1": "70 71 98 106 117 153 175 200 211 262 302 455 477 522 607 636 655 672 1163 1179 1284 1377 1393 1404 2657 2924 2929 2992 3004 3021", "poses_and_their_eV_above_it_on_the_structures_mesh": [["Al to 3 Mo; C to 1 Mo; F to 1 Mo", 0.0], ["Al to 3 Mo; F to 1 Mo", 0.1]], "structure_Å": "Al1 0.00 0.00 2.37; C2 -1.10 0.56 3.90; H3 -1.15 1.66 3.97; H4 -2.13 0.18 3.81; H5 -0.67 0.17 4.84; C6 1.97 0.56 2.59; H7 1.83 1.35 3.35; H8 2.40 -0.33 3.08; H9 2.80 0.97 1.97; F10 0.02 -1.80 2.28; Mo(s) -0.31 -1.81 0.10; Mo(s) -1.19 0.78 -0.02; Mo(s) 1.50 0.80 0.16"}, "doubts": ["Some of these results are doubtful; see the notes after them."], "notes_on_the_results": {"doubts": ["It has a pose 0.16 eV lower in rev-vdW-DF2 that counts as broken, though its Al–C distance is only 2.73 Å, so its energy depends on where a bond is taken to end.", "In DFT 4 of its 6 starts didn't stay whole, and the lowest of those became AlF* + 2 CH3*, so this minimum may be a high and short-lived one, whose energy is no guide to how strongly the face binds it."]}, "run_times": ["a search for a fragment's poses with the learned potential PET-MAD (74 atoms): 434 s on 16 vCPUs (AMD EPYC).", "relaxations with a learned potential, and not DFT (74 atoms): 35 s on one shared H100.", "rev-vdW-DF2 relaxation of a slab, 7 runs (64 to 74 atoms): 29 to 781 s each on 16 vCPUs (AMD EPYC, Intel Xeon).", "rev-vdW-DF2 single point on a slab, with a search for lower electronic states, 4 runs (64 to 74 atoms): 20 to 299 s each on 16 vCPUs (AMD EPYC).", "r²SCAN+rVV10 single point on a slab, with a search for lower electronic states, 2 runs (64 to 74 atoms): 166 to 199 s each on 16 vCPUs (AMD EPYC).", "optB88-vdW single point on a slab, with a search for lower electronic states, 2 runs (64 to 74 atoms): 41 to 98 s each on 16 vCPUs (AMD EPYC, Intel Xeon).", "RPBE single point on a slab, with a search for lower electronic states, 2 runs (64 to 74 atoms): 39 to 45 s each on 16 vCPUs (AMD EPYC).", "rev-vdW-DF2 force constants of an adsorbate by finite differences in the DFT code, 2 runs (74 atoms): 409 to 904 s each on 16 vCPUs (AMD EPYC, Intel Xeon)."]}